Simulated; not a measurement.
{"formula": "PbSe2", "space_group": "Pnnm", "property": "band gap", "method": {"name": "HSE06, without phonons or spin–orbit coupling, but for the values that name the coupling", "program": "dft", "known_error": "In our tests on 56 compounds of Tl, Pb or Bi, HSE06 without spin–orbit coupling missed the measured gap by 0.5 eV on average, and was usually too wide."}, "notes": ["HSE06's band edges were sought on its k-mesh, at points where the ground state's bands lie at or near their edges, and where its own levels pointed to a narrower gap. So a place that symmetry doesn't fix is usually taken from those bands, and is only rough.", "The change that spin–orbit coupling makes to the gap is from HSE06 made self-consistent with it.", "The gap with the coupling is the one to compare with measurement.", "In our tests on 16 gaps under 4 eV, HSE06 with the coupling was 0.2 eV narrower than measured on average, and it can be 1 eV narrower in an ionic crystal.", "Coordinates of k are in the reciprocal axes of the conventional cell."], "caution": "The crystal's structure or ground state is in some doubt; see the notes after the results.", "structure": {"cell": {"a": 5.656, "b": 7.416, "c": 4.458}, "sites": [["Pb", "2a", 0, 0, 0], ["Se", "4g", 0.1545, 0.3922, 0]], "relaxed_in": "r²SCAN+rVV10", "starting_structure": "a calculated one from the Alexandria database"}, "values": {"band_gap_eV": 0.7, "gap_type": "indirect", "valence_top_at": "Γ", "conduction_bottom_at": "near k = (0.42, 0, 0)", "least_direct_gap_eV": 1.09, "least_direct_gap_at": "near k = (0.35, 0, 0.32)", "band_gap_with_spin_orbit_eV": 0.28, "least_direct_gap_with_spin_orbit_eV": 0.43}, "ground_state": {"method": "r²SCAN+rVV10", "program": "dft", "energy_above_hull_meV_per_atom": 107, "band_gap_eV": 0.36, "band_gap_with_spin_orbit_eV": 0.0, "magnetic_order": "none"}, "notes_on_the_results": {"notes": ["The remaining notes are on the crystal's structure and ground state.", "Another structure of this formula, one from the Materials Project in space group I4/mcm, lies 76 meV per atom below the crystal."]}, "run_times": {"this_property": ["HSE06 single point with band energies, 2 runs (6 atoms, bands at 9 k-points): 13 s (60 k-points) and 17 s (72 k-points) on 16 vCPUs (AMD EPYC).", "HSE06+SOC single point with band energies, 2 runs (6 atoms, 60 k-points): 83 s (bands at 3 k-points) and 1.7 min (bands at 7 k-points) on 16 vCPUs (AMD EPYC).", "Together these used 57 vCPU-minutes."]}}